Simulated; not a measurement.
{"formula": "Ba3Sn2S7", "space_group": "P2_1/c", "property": "orbital make-up of the electronic states", "method": {"name": "r²SCAN+rVV10, with Löwdin's projections of the states", "program": "our DFT code", "known_error": "In our tests on 61 crystals, our DFT code and VASP agreed within 0.05 eV on a centre and 1 point on a share nine times in ten, but another choice of orbitals often changes a share by 10 to 60% of itself, and typically moves a centre by 0.1 eV, or by 0.3 for an early metal's d and 0.7 for a metal's p."}, "notes": ["Our DFT code projects the states on free atoms' orbitals, made orthogonal by Löwdin's method, and our own script averages over energy, so counts and shares are approximate.", "A shell's centre is the mean energy of the middle 80% of its filled states, over all its element's atoms, and its marks are the means around their 10% and 90% points. Its count includes its share of the bonds, so a formally empty shell has one too.", "Energies are from the valence-band top, and states are counted down to −17 eV. A shell may have gaps between its marks, so its centre is a mean and needn't be a level. Weight in a distant band can pull a mark far out, and the centre too.", "The shares of the highest filled and the lowest empty state are means over any states that are degenerate with them. Those within 0.3 eV can differ, since a flatter band nearby can outweigh that state.", "The rest of the states lies in shells that aren't named, such as most elements' outer s, or in no orbital, as between the atoms. Most metals' empty p shells aren't projected on, so their neighbours' counts and shares take in part of that weight.", "The empty d shell of Ba is projected on for the shares, and not for the counts.", "The d shell of Ba is wide enough to take in part of the neighbours' states, so its weight in the filled states can be too high.", "These states are calculated without spin–orbit coupling, which would split Ba 5p and Sn 5p.", "The remaining notes are on the crystal's structure and ground state.", "The gap in r²SCAN+rVV10 is typically 20 to 30% too narrow, by our tests."], "values": {"filled_shells": {"Ba 5p": {"electrons_per_atom": 6.0, "centre_eV": -11.84, "lower_mark_eV": -12.6, "upper_mark_eV": -10.9}, "Sn 5s": {"electrons_per_atom": 1.2, "centre_eV": -8.08, "lower_mark_eV": -13.2, "upper_mark_eV": -5.5}, "Sn 5p": {"electrons_per_atom": 2.0, "centre_eV": null, "lower_mark_eV": null, "upper_mark_eV": -2.1}, "S 3p": {"electrons_per_atom": 5.0, "centre_eV": -1.53, "lower_mark_eV": -4.0, "upper_mark_eV": -0.4}}, "shares_within_0.3_eV_of_the_valence_band_top_percent": {"S 3p": 93, "Ba 5d": 4, "Sn 5p": 1, "the rest": 3}, "shares_within_0.3_eV_of_the_conduction_band_bottom_percent": {"S 3p": 37, "Sn 5s": 30, "Ba 5d": 17, "Sn 5p": 3, "the rest": 13}, "shares_of_the_highest_filled_state_percent": {"S 3p": 95, "Ba 5d": 2, "the rest": 3}, "shares_of_the_lowest_empty_state_percent": {"S 3p": 33, "Sn 5s": 30, "Ba 5d": 23, "Sn 5p": 3, "the rest": 11}}, "structure": {"cell": {"a": 11.081, "b": 6.77, "c": 18.745, "beta": 100.89}, "sites": [["Ba", "4e", 0.0115, 0.2204, 0.1079], ["Ba", "4e", 0.2416, 0.2227, 0.8342], ["Ba", "4e", 0.4411, 0.2289, 0.6103], ["Sn", "4e", 0.2247, 0.7018, 0.1957], ["Sn", "4e", 0.2945, 0.7021, 0.5032], ["S", "4e", 0.0453, 0.5623, 0.23], ["S", "4e", 0.1733, 0.5802, 0.0667], ["S", "4e", 0.1813, 0.1003, 0.989], ["S", "4e", 0.2524, 0.047, 0.1924], ["S", "4e", 0.2674, 0.6805, 0.8816], ["S", "4e", 0.4059, 0.5297, 0.2467], ["S", "4e", 0.5, 0.7256, 0.5614]], "relaxed_in": "r²SCAN+rVV10", "starting_structure": "a measured one from the Crystallography Open Database"}, "ground_state": {"method": "r²SCAN+rVV10", "program": "our DFT code", "energy_above_hull_meV_per_atom": 9, "magnetic_order": "none"}, "notes_on_the_results": {"notes": ["Part of Sn 5p lies far down, among the s bands, which pull its lower mark down to −12.3 eV, and can pull its centre too, which comes out at −5.48 eV, so neither is given as a value.", "The highest energy at which Ba 5p holds most of the states is −11.48 eV, with no empty range between that and the next filled states."]}, "run_times": {"this_property": ["Our DFT code, r²SCAN+rVV10 single point with density of states, 2 runs (48 atoms, 36 k-points, 120-point k-mesh for the density of states): 4.9 to 5.0 min each on 16 vCPUs (AMD EPYC).", "Of these, the runs added for the analysis of the shells (methods run: r²SCAN+rVV10) used 79 vCPU-minutes.", "Of these, the runs added for the analysis of the band edges (methods run: r²SCAN+rVV10) used 81 vCPU-minutes.", "A calculation may also rest on runs that weren't added for it."]}}